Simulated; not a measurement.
{"formula": "La5Mg4Ga4", "space_group": "I4/m", "property": "electric field gradients and quadrupole couplings", "method": {"name": "r²SCAN", "program": "dft", "known_error": "These runs use the DFT code's usual PAW data, as the ground state did."}, "notes": ["The gradients are for atoms at rest. Vzz is the tensor's principal value of largest size. A coupling is the size of eQVzz/h, for the isotope's tabulated quadrupole moment Q (Stone, IAEA, INDC(NDS)-0833, 2021). A site's number counts its element's sites in the structure's order.", "The gradients are those of the magnetic state, whose order, uneven filling of the orbitals or slight distortion can give a site a gradient or an asymmetry that the structure's symmetry forbids. Where it makes a site's atoms differ, the largest is given. An NQR line leaves out the hyperfine field of that order, which would split it."], "caution": "Some of these results are doubtful; see the notes after them.", "structure": {"cell": {"a": 12.301, "c": 4.581}, "sites": [["La", "2a", 0, 0, 0], ["La", "8h", 0.2951, 0.3668, 0], ["Mg", "8h", 0.1042, 0.578, 0], ["Ga", "8h", 0.0551, 0.2584, 0]], "relaxed_in": "r²SCAN", "starting_structure": "a calculated one from the Alexandria database"}, "values": {"sites": {"La1": {"Vzz_1e21_V_per_m2": 11.7, "asymmetry": 0.0, "isotope": "139La", "quadrupole_coupling_size_MHz": 58.3, "highest_NQR_line_MHz": 12.5}, "La2": {"Vzz_1e21_V_per_m2": 11.2, "asymmetry": 0.08, "isotope": "139La", "quadrupole_coupling_size_MHz": 55.8, "highest_NQR_line_MHz": 12.0}, "Mg": {"Vzz_1e21_V_per_m2": 0.96, "asymmetry": 0.18, "isotope": "25Mg", "quadrupole_coupling_size_MHz": 4.63, "highest_NQR_line_MHz": 1.38}, "Ga": {"Vzz_1e21_V_per_m2": 3.98, "asymmetry": 0.6, "Vzz_axis": "at right angles to c", "isotope": "69Ga", "quadrupole_coupling_size_MHz": 16.5, "highest_NQR_line_MHz": 8.7}}}, "ground_state": {"method": "r²SCAN", "program": "dft", "energy_above_hull_meV_per_atom": 49, "magnetic_order": "ferromagnetic"}, "notes_on_the_results": {"notes": ["By Löwdin's projections in the DFT code, Ga's p orbital along the axis of Vzz holds 0.98 electrons, and the two across it 0.98 each on average. These counts move charge from anions to cations, so they compare only between sites with like neighbours, and to about 0.03 electron. In our tests an imbalance of under 0.2 electron followed the gradient poorly.", "At La1, La2 and Mg, a coarser mesh of k-points may change the gradient by up to a quarter, or by 0.04 × 10²¹ V/m² where it is small.", "The remaining notes are on the crystal's structure and ground state.", "DFT often gives a metal weak moments that the real one lacks, so this one's may not be real."]}, "run_times": {"this_property": ["r²SCAN single point with electric field gradients (13 atoms, 648 k-points, spin-polarised): 2.2 min on 16 vCPUs (Intel Xeon).", "r²SCAN single point with electric field gradients on a coarser k-mesh as a check (13 atoms, 324 k-points, spin-polarised): 7.2 min on 4 vCPUs (Intel Xeon).", "r²SCAN single point, 2 runs (13 atoms, 320 k-points, spin-polarised): 66 s each on 16 vCPUs (AMD EPYC).", "Together these used 99 vCPU-minutes."]}}